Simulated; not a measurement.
{"formula": "Sr3GeS4", "space_group": "Pmmm", "property": "band gap", "method": {"name": "HSE06, without phonons or spin–orbit coupling, but for the values that name the coupling", "program": "dft", "known_error": "In our tests on 150 semiconductors to which it gave 1 to 4 eV, HSE06 missed the measured gap by 0.3 eV on average, and was up to about 1 eV too narrow in ionic ones."}, "notes": ["HSE06's band edges were sought on its k-mesh, at points where the ground state's bands lie at or near their edges, and where its own levels pointed to a narrower gap. So a place that symmetry doesn't fix is usually taken from those bands, and is only rough.", "Coordinates of k are in the reciprocal axes of the conventional cell."], "caution": "The crystal's structure or ground state is in some doubt; see the notes after the results.", "values": {"band_gap_eV": 2.25, "gap_type": "indirect", "valence_top_at": "near k = (0.22, 0.5, 0)", "conduction_bottom_at": "zone-boundary point k = (0.5, 0.5, 0)", "least_direct_gap_eV": 2.35, "least_direct_gap_at": "zone-boundary point k = (0.5, 0.5, 0.5)", "band_gap_with_spin_orbit_eV": 2.24}, "structure": {"cell": {"a": 4.161, "b": 5.894, "c": 8.33}, "sites": [["Sr", "1a", 0, 0, 0], ["Sr", "2t", 0.5, 0.5, 0.2558], ["Ge", "1c", 0, 0, 0.5], ["S", "1e", 0, 0.5, 0], ["S", "1g", 0, 0.5, 0.5], ["S", "2s", 0.5, 0, 0.2657]], "relaxed_in": "r²SCAN+rVV10", "starting_structure": "a guess, made by putting other elements into another crystal's structure, and relaxing or resizing it with learned potentials"}, "ground_state": {"method": "r²SCAN+rVV10", "program": "dft", "energy_above_hull_meV_per_atom": 120, "band_gap_eV": 1.8, "magnetic_order": "none"}, "notes_on_the_results": {"notes": ["The gap with spin–orbit coupling is HSE06's, less the 0.01 eV that the coupling takes from the gap in r²SCAN on this structure.", "The remaining notes are on the crystal's structure and ground state.", "Another structure of this formula, one from Alexandria in space group Pmn2_1, lies 63 meV per atom below the crystal."]}, "run_times": {"this_property": ["HSE06 single point with band energies (8 atoms, 64 k-points, bands at 2 k-points): 12 s on 16 vCPUs (AMD EPYC).", "r²SCAN single point, 2 runs (8 atoms): 7 s (48 k-points) and 10 s (200 k-points) on 4 vCPUs (AMD EPYC).", "r²SCAN single point with band energies, 2 runs (8 atoms, 48 k-points): 8 s (bands at 36 k-points) and 11 s (bands at 82 k-points) on 4 vCPUs (AMD EPYC).", "r²SCAN+SOC single point with band energies (8 atoms, 48 k-points, with a search for the band edges over many further k-points): 11 s on 16 vCPUs (AMD EPYC).", "Together these used 8.5 vCPU-minutes.", "Of these, the runs added for a study of the band edges with spin–orbit coupling (methods run: r²SCAN, r²SCAN+SOC) used 5.3 vCPU-minutes.", "A calculation may also rest on runs that weren't added for it."]}}